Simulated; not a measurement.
{"formula": "YZrNbN3", "space_group": "P2_1/m", "property": "band gap", "method": {"name": "HSE06, without phonons or spin–orbit coupling", "program": "dft", "known_error": "In our tests HSE06 closed several narrow gaps, of up to 0.3 eV, and an optical one of 0.75 eV. A zero can also be false where the real crystal has a lower symmetry."}, "notes": ["The calculation keeps the crystal's symmetry, so it could miss a gap that needs orbitals or charges to order, or atoms to pair."], "structure": {"cell": {"a": 5.629, "b": 3.243, "c": 8.382, "beta": 103.01}, "sites": [["Y", "2e", 0.1473, 0.25, 0.1891], ["Zr", "2e", 0.7318, 0.25, 0.4491], ["Nb", "2e", 0.3772, 0.25, 0.8683], ["N", "2e", 0.0573, 0.25, 0.6612], ["N", "2e", 0.5412, 0.25, 0.6555], ["N", "2e", 0.7601, 0.25, 0.0066]], "relaxed_in": "r²SCAN", "starting_structure": "a calculated one from the Alexandria database"}, "values": {"band_gap_eV": 0.0}, "ground_state": {"method": "r²SCAN", "program": "dft", "energy_above_hull_meV_per_atom": 42, "band_gap_eV": 0.0, "magnetic_order": "none"}, "run_times": {"this_property": ["HSE06 single point with band energies (12 atoms, 120 k-points, bands at 9 k-points): 19 s on 16 vCPUs (AMD EPYC).", "HSE06 single point (12 atoms, 120 k-points): 21 s on 16 vCPUs (AMD EPYC).", "Together these used 11 vCPU-minutes."]}}